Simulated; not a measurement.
{"material": "amorphous Ge₄₂As₂₇Se₃₁", "family": "infrared chalcogenide glasses", "design": {"base": "Ge", "second": "Se", "second_percent": 31, "third": "As", "third_percent": 27, "fourth": null, "fourth_percent": 0}, "nominal_atomic_percent": {"As": 27.0, "Ge": 42.0, "Se": 31.0}, "method": "One cell of this glass, which learned potentials quenched from the melt and DFT then relaxed. One cell's values scatter about the glass's. The melts were cooled under a load, which was chosen to bring six trial glasses near their measured densities. So fast a quench leaves more disorder than a real glass has, and the composition may really crystallise or unmix. VASP then calculated the cells in r²SCAN+rVV10 at one k-point, without spin. A cell counts as relaxed if no force is over 0.15 eV/Å. A learned potential proposes how the ions follow a strain or a field, and directions in which it slides are pinned. That can leave one cell's modulus a fifth too high. The moduli are Voigt's averages, an upper bound. Neighbours are counted within 0.4 Å of the sum of their covalent radii but not across four-membered rings, and their means are over the atoms. The mean bond length averages each kind of bond's median. The formation energy is from the elements' crystals and molecules, whose runs had their own cutoff and k-meshes, with no correction. The electrons' responses are plain r²SCAN's. The spectrum is of independent electrons on a finer mesh, with the empty bands raised by HSE06's shift. Tauc's line is fitted where α is 100,000 to 400,000 per cm. The index is at 1550 nm, from that spectrum alone. The index leaves out the defects' absorption, below the Tauc gap or under 0.25 eV in r²SCAN. A nearly gapless cell's index can be a fifth from the others'.", "check_against_measurements": {"summary": "Against measurements on chalcogenide films and glasses, this method's mean error, and its root-mean-square error in a change, were: density 3% low and 4% (32 cases, and 1 with no value); Young's modulus 14% low and 20% (32 cases); index 7% high and 11% (18 cases); dielectric constant κ 4% high and 24% (8 cases, and 2 with no value); Tauc gap 22% low and 29% (27 cases). Over amorphous materials of all sorts, they were 1% high and 2% for 50 bond lengths, and 1% high and 13% for 53 coordination numbers. Between like materials the Tauc gap did no better than predicting no change. There were too few cases to judge dielectric constant κ. No formation energy or thermal conductivity was compared.", "properties": {"density": {"bar": "met", "least_change_taken_as_resolved": "10%"}, "Young's modulus": {"bar": "missed, with an error in a change of 20%, against a bar of 13% and 44% for predicting no change", "least_change_taken_as_resolved": "22%"}, "refractive index": {"bar": "missed, with an error in a change of 11%, against a bar of 3.5% and 22% for predicting no change", "least_change_taken_as_resolved": "13%"}, "mean bond length": {"bar": "missed, with an error in a change of 2.7% among films, against a bar of 2% and 22% for predicting no change", "least_change_taken_as_resolved": "4%"}, "mean coordination number": {"bar": "missed, with an error in a change of 13% (15% among films), against a bar of 10% and 69% for predicting no change", "least_change_taken_as_resolved": "17%"}}, "failed": {"Tauc gap, between like materials": "an error in a change of 29%, against a bar of 9% and 24% for predicting no change"}}, "atoms_in_the_cell": {"As": 28, "Ge": 43, "Se": 32}, "density_g_per_cm3": 4.836, "youngs_modulus_gpa": 38.768, "mean_coordination": 3.107, "mean_bond_length_angstrom": 2.46, "formation_energy_ev_per_atom": -0.031, "static_dielectric_constant": 17.905, "refractive_index": 3.756, "tauc_gap_ev": 0.86, "bulk_modulus_gpa": 25.485, "shear_modulus_gpa": 15.551, "electronic_dielectric_constant": 11.756, "hse06_gap_between_levels_at_gamma_ev": 1.027, "failures": [], "structure_from_the_learned_potential": {"cubic_cell_side_angstrom": 13.964, "positions_angstrom": {"As": [[3.563, 3.527, 0.371], [11.405, 6.701, 10.382], [11.357, 4.524, 13.317], [0.138, 5.113, 1.148], [9.708, 10.756, 3.809], [2.972, 10.935, 9.116], [4.299, 7.623, 0.992], [9.781, 10.422, 9.695], [4.489, 9.004, 8.976], [4.479, 0.773, 3.564], [10.711, 8.36, 12.067], [12.872, 9.436, 11.51], [10.776, 7.846, 6.788], [13.207, 3.004, 4.253], [3.723, 10.3, 12.416], [12.88, 12.703, 6.221], [5.835, 8.518, 2.633], [11.535, 0.636, 7.269], [4.6, 11.882, 10.76], [9.19, 11.453, 7.541], [9.879, 7.823, 1.919], [13.577, 9.882, 5.461], [9.51, 5.149, 10.114], [3.216, 12.134, 7.018], [12.242, 10.746, 9.466], [7.852, 6.91, 9.754], [1.771, 11.732, 3.421], [10.93, 3.224, 1.373]], "Ge": [[1.171, 0.039, 11.244], [9.512, 6.081, 3.681], [0.758, 13.538, 4.758], [7.289, 6.029, 7.552], [7.396, 4.736, 0.107], [2.214, 6.086, 12.123], [7.253, 7.835, 5.885], [6.457, 10.272, 10.095], [5.087, 8.79, 6.567], [4.699, 3.539, 8.563], [5.379, 11.21, 6.35], [9.874, 8.068, 9.015], [8.835, 4.267, 2.121], [12.319, 11.438, 12.882], [3.895, 12.638, 2.386], [6.408, 1.434, 2.193], [8.706, 1.926, 11.773], [2.871, 2.217, 2.362], [6.96, 6.665, 3.714], [12.13, 4.876, 2.846], [3.055, 8.27, 10.994], [7.804, 12.944, 13.19], [11.236, 6.926, 0.03], [1.661, 3.55, 4.25], [9.108, 4.346, 12.367], [1.985, 12.061, 12.807], [5.93, 2.763, 0.174], [2.095, 10.468, 5.537], [12.725, 9.152, 7.636], [7.551, 2.591, 8.47], [12.916, 2.632, 6.708], [3.94, 5.418, 1.943], [2.47, 3.029, 9.535], [11.585, 13.426, 11.379], [13.523, 0.881, 3.123], [11.587, 9.645, 2.447], [1.021, 1.813, 7.884], [7.81, 9.389, 1.268], [6.002, 6.754, 13.474], [11.028, 12.744, 4.519], [0.019, 6.165, 6.571], [6.155, 11.4, 2.35], [9.212, 9.529, 5.935]], "Se": [[3.598, 13.387, 0.093], [3.197, 8.363, 5.217], [7.65, 13.376, 1.677], [0.438, 7.624, 8.386], [13.253, 1.102, 12.186], [1.701, 5.787, 2.884], [6.425, 3.785, 10.213], [10.54, 10.847, 0.422], [3.042, 1.534, 11.273], [1.966, 4.768, 6.327], [11.719, 13.564, 2.369], [6.861, 11.947, 8.157], [0.571, 13.628, 8.911], [7.331, 8.605, 12.926], [12.075, 4.794, 7.209], [9.948, 0.378, 13.157], [7.877, 2.612, 3.58], [6.463, 1.087, 12.373], [0.264, 11.592, 0.381], [9.871, 0.655, 5.544], [13.563, 7.607, 4.652], [4.719, 6.281, 11.46], [5.615, 1.617, 7.466], [2.237, 1.216, 5.855], [9.12, 1.142, 9.534], [8.539, 4.087, 6.897], [13.551, 7.362, 0.493], [0.868, 1.478, 1.269], [5.175, 4.992, 3.91], [1.242, 4.913, 10.161], [4.931, 5.576, 7.372], [6.669, 12.19, 4.636]]}}, "structure_relaxed_by_dft": {"cubic_cell_side_angstrom": 13.857, "positions_angstrom": {"As": [[3.552, 3.389, 0.274], [11.368, 6.626, 10.259], [11.27, 4.518, 13.189], [0.129, 5.062, 0.975], [9.449, 10.794, 3.832], [2.988, 10.796, 9.254], [4.136, 7.458, 0.81], [9.723, 10.385, 9.671], [4.543, 8.878, 8.991], [4.48, 0.744, 3.548], [10.599, 8.306, 11.912], [12.802, 9.38, 11.442], [10.676, 7.809, 6.68], [13.058, 2.984, 4.194], [3.614, 10.025, 12.433], [12.76, 12.615, 6.202], [5.67, 8.548, 2.328], [11.468, 0.687, 7.279], [4.635, 11.672, 10.918], [9.126, 11.442, 7.534], [9.61, 7.848, 1.786], [13.486, 9.865, 5.445], [9.463, 5.06, 9.973], [3.133, 12.115, 7.194], [12.188, 10.671, 9.383], [7.767, 6.79, 9.62], [1.837, 11.612, 3.454], [10.834, 3.183, 1.333]], "Ge": [[1.281, 13.829, 11.17], [9.3, 6.14, 3.618], [0.736, 13.417, 4.689], [7.223, 5.997, 7.389], [7.292, 4.625, 0.048], [1.97, 5.923, 12.138], [7.159, 7.852, 5.765], [6.52, 10.092, 10.138], [5.134, 8.948, 6.571], [4.623, 3.589, 8.492], [5.384, 11.405, 6.545], [9.788, 8.009, 8.928], [8.744, 4.268, 2.074], [12.259, 11.472, 12.693], [4.095, 12.356, 2.514], [6.396, 1.36, 2.155], [8.615, 1.837, 11.701], [2.832, 2.087, 2.262], [6.805, 6.753, 3.556], [12.051, 4.893, 2.753], [2.852, 8.107, 10.804], [8.177, 12.422, 13.287], [11.092, 6.926, 0.009], [1.631, 3.471, 4.125], [9.032, 4.276, 12.22], [2.008, 11.899, 12.841], [5.905, 2.6, 0.106], [2.096, 10.447, 5.611], [12.641, 9.051, 7.585], [7.493, 2.575, 8.354], [12.867, 2.636, 6.666], [3.909, 5.284, 1.842], [2.427, 2.98, 9.479], [11.618, 13.451, 11.133], [13.378, 0.861, 3.066], [11.26, 9.721, 2.362], [1.035, 1.742, 7.824], [7.625, 9.33, 0.889], [5.8, 6.525, 13.189], [10.87, 12.712, 4.539], [0.081, 6.141, 6.478], [6.627, 11.368, 2.965], [9.084, 9.515, 5.929]], "Se": [[3.67, 13.155, 0.224], [3.278, 8.401, 5.223], [7.869, 13.287, 1.808], [0.53, 7.568, 8.317], [13.302, 1.214, 11.997], [1.669, 5.673, 2.773], [6.379, 3.759, 10.104], [10.325, 10.878, 0.204], [3.22, 1.369, 11.031], [1.968, 4.703, 6.216], [11.549, 13.442, 2.358], [6.864, 11.996, 8.397], [0.569, 13.444, 8.845], [7.174, 8.334, 12.539], [12.049, 4.802, 7.213], [10.017, 0.364, 12.989], [7.767, 2.647, 3.565], [6.477, 0.893, 12.326], [0.179, 11.561, 0.464], [9.839, 0.825, 5.524], [13.509, 7.592, 4.562], [4.385, 5.961, 11.265], [5.519, 1.662, 7.348], [2.266, 1.144, 5.798], [9.076, 1.144, 9.418], [8.465, 4.057, 6.721], [13.369, 7.392, 0.624], [0.768, 1.504, 1.177], [5.103, 5.025, 3.855], [0.946, 4.596, 10.355], [4.855, 5.595, 7.251], [6.585, 12.778, 5.055]]}}, "run_times": ["melt and quench on a learned NEP in LAMMPS, and an anneal on PET-MAD-S 1.6, 6 runs (97 to 103 atoms): 1,179 to 1,296 s each on 4 vCPUs (AMD EPYC).", "r²SCAN+rVV10 relaxation in VASP, 6 runs (97 to 103 atoms): 461 to 925 s each on 16 vCPUs (AMD EPYC).", "r²SCAN response to a field in VASP, 4 runs (97 to 103 atoms): 1,151 to 2,579 s each on 16 vCPUs (AMD EPYC, Intel Xeon).", "r²SCAN+rVV10 force constants in VASP, 4 runs (97 to 103 atoms): 335 to 617 s each on 16 vCPUs (AMD EPYC, Intel Xeon).", "r²SCAN+rVV10 elastic constants in VASP, 6 runs (97 to 103 atoms): 721 to 1,329 s each on 16 vCPUs (AMD EPYC).", "HSE06 levels in VASP, 4 runs (97 to 103 atoms): 107 to 196 s each on 16 vCPUs (AMD EPYC, Intel Xeon).", "r²SCAN optical spectrum in VASP, 4 runs (97 to 103 atoms): 563 to 764 s each on 16 vCPUs (AMD EPYC)."]}